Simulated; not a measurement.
{"material": "amorphous SiO₂/largely crystalline HfO₂ with an oxide layer of Hg, at 3.6×10¹⁴ cations/cm²", "family": "thinner and thicker dipole layers between amorphous silica and largely crystalline hafnia", "design": {"dopant": "Hg", "codopant": null, "share": 50, "cations": 4}, "added_cations_1e14_per_cm2": {"Hg": 3.63}, "method": "Learned potentials made this structure. NEP89 quenched the two films, and PET-MAD relaxed them, and then, with every mass set to 25 u, melted the middle of the stack at 5000 K, held it at 3200 K for 4.5 ps, cooled it to 1400 K in 9 ps and then to 100 K, and relaxed it. r²SCAN at 500 eV (PAW, Γ point, dipole correction) then relaxed it for up to 12 steps, towards 0.12 eV/Å. Atoms tagged 0 stayed where the potentials put them, and those tagged 2 moved as one body. The undoped stacks' and crystalline oxides' values were calculated beforehand in the DFT code, with the same PAW files. A threshold shift is the vacuum step of a blank, which is the same stack with a layer of HfO₂, less this stack's. The blank's layer has as many cations as this one. What HSE06 adds to the blank is taken from a blank with eight. No cell was tested for whether bonds still join the silica to the hafnia.", "check_against_measurements": "At this dose the method failed its check. With La, Al and Y, mean shifts from the blank were 0.165 V off, where predicting no shift gives 0.166, though the three came out in the measured order. From the stack with no layer, which wasn't the check's zero, they were 0.05 V off. The measured values were interpolated or scaled from other doses, and the other elements and quantities are unchecked at this one. No measured shift was compared for Hg.", "limits": "There is no silicon channel, gate metal or fixed charge, and the layer was put at the interface by hand. The potentials have no explicit long-range electrostatics. PET-MAD's energies favour large dipoles more than r²SCAN's do, so it probably exaggerates differences between layers. The slab's free faces can set its gap. The melt's height is fixed by an assumed volume for each oxide, which the added thickness mostly repeats.", "note": "This is one small glass. Its step scatters from glass to glass by 0.6 to 1.2 V, depending on the layer, so only the mean of many is a prediction. A state's shares are as the DFT code divides it among the atoms, and another division would give other shares.", "zero_of_the_shifts": "The blank only adds HfO₂ to HfO₂, which should shift nothing, yet its vacuum step lies 0.21 ± 0.05 V from that of the stack with no layer, for an unknown cause. So the zero of these shifts is unsure by about that much, and those from the blank were mostly more negative than the measured ones.", "threshold_shift_of_all_cells_V": {"mean": -0.625, "standard_error": 0.087, "cells": 96, "mean_from_the_stack_with_no_layer": -0.365}, "left_out_of_the_mean_because": "the gap was under 0.2 eV", "r2SCAN": {"vacuum_step_hafnia_less_silica_eV": 1.655, "slab_gap_eV": 0.145, "highest_filled_state_shares": {"O": 0.95, "Si": 0.0, "Hf": 0.04, "Hg": 0.0}, "lowest_empty_state_shares": {"O": 0.47, "Si": 0.04, "Hf": 0.01, "Hg": 0.48}, "threshold_shift_V": -2.843, "largest_force_left_eV_per_angstrom": 0.913, "dopants": {"Hg": {"effective_coordination_number": 2.85, "oxygen_bond_angstrom": 2.123, "share_of_its_oxygens_on_Si": 0.7, "share_of_its_oxygens_on_Hf": 0.6}}, "Si_O_Si_bridges": 41, "oxygens_on_one_Si": 14, "O_O_bonds": 0}, "structure_from_the_learned_potentials": {"cell_angstrom": [10.5, 10.5, 28.0], "elements": "O O O O O O Si O O O O O Si Si O O Si O O Si O O Si Si O O O Si O Si Si O O O O O Si O O O Si O O Si Si Si O Si Si Si Si Si O O Si Si O O O O O Si O O Si O O O O O O O Hf O Hf Hf O Hf Hf Hf O Hf O O O O O O O Hf Hf O Hf Hf O O O O Hf O O O Hf O O O O Hf O O O O O Hf O O O Hf Hf Hf O Hf O O O Hf Hf O O O O O O O O O O Hf Hf O O O Hf O Hg O Hg O Hg Hg O O", "tags": "11011101000011110100001111110101011001101010001011111001111110011000000121112121222212212121211121221121211211122111211112222122112212222121112211111111", "positions_angstrom": [[9.032, 3.126, 11.272], [10.483, 7.237, 17.218], [5.738, 10.232, 6.369], [5.431, 6.972, 11.389], [5.62, 5.48, 15.557], [3.683, 3.104, 12.087], [6.43, 6.566, 7.597], [4.72, 7.961, 13.895], [1.25, 0.537, 7.482], [0.655, 1.933, 5.362], [3.642, 8.702, 6.807], [6.142, 5.999, 9.119], [4.747, 3.404, 10.903], [2.652, 9.434, 11.901], [10.05, 1.335, 9.164], [8.274, 5.337, 15.522], [0.728, 7.141, 7.998], [2.155, 1.755, 9.608], [9.621, 7.134, 5.451], [8.644, 1.46, 8.336], [10.139, 5.967, 7.756], [3.02, 0.403, 5.689], [4.852, 6.334, 10.032], [8.173, 10.126, 12.272], [8.505, 5.065, 13.012], [7.58, 0.929, 11.477], [2.33, 7.224, 14.205], [8.262, 4.147, 14.32], [0.461, 9.756, 5.256], [6.927, 6.346, 15.627], [0.999, 1.764, 8.519], [3.088, 7.851, 11.785], [2.16, 6.698, 7.346], [0.577, 7.616, 9.596], [6.346, 3.384, 11.292], [4.944, 6.432, 6.883], [1.363, 0.512, 5.866], [7.641, 2.374, 9.221], [9.08, 9.248, 11.179], [7.773, 0.113, 8.11], [3.597, 0.961, 9.677], [8.379, 9.39, 5.94], [0.543, 5.242, 15.575], [7.14, 9.61, 6.997], [4.124, 10.233, 6.746], [3.674, 7.267, 7.518], [3.741, 5.488, 12.974], [10.28, 2.947, 6.346], [6.151, 8.743, 14.092], [3.554, 7.078, 13.148], [10.488, 8.353, 10.999], [7.642, 2.438, 10.855], [9.639, 3.264, 14.466], [0.056, 8.493, 7.403], [9.87, 8.713, 5.95], [3.28, 3.98, 13.4], [8.97, 0.071, 13.635], [0.639, 9.478, 15.626], [4.254, 4.822, 10.246], [10.26, 7.074, 11.942], [2.831, 9.84, 13.445], [9.252, 5.818, 6.399], [8.962, 2.128, 6.884], [1.099, 9.475, 11.406], [0.669, 3.701, 15.017], [9.746, 4.379, 5.755], [3.961, 7.389, 9.113], [6.796, 8.162, 7.66], [7.65, 5.815, 6.805], [4.055, 0.388, 8.24], [0.745, 3.134, 7.662], [3.503, 10.353, 10.841], [5.241, 6.683, 21.214], [1.768, 1.986, 18.956], [5.294, 0.3, 16.905], [9.159, 5.684, 17.576], [5.24, 2.799, 22.687], [6.965, 8.067, 18.695], [3.49, 4.095, 22.317], [10.256, 0.743, 15.094], [1.741, 2.8, 22.689], [6.992, 9.346, 22.314], [10.491, 0.317, 20.928], [6.99, 2.846, 20.732], [1.021, 1.313, 13.739], [5.243, 8.052, 22.685], [5.24, 10.492, 22.739], [8.533, 3.744, 17.746], [3.488, 2.845, 20.732], [1.772, 5.895, 17.408], [3.49, 9.346, 22.314], [6.844, 9.283, 12.726], [6.988, 4.096, 22.317], [10.416, 2.53, 18.282], [4.122, 1.965, 16.756], [2.119, 6.756, 19.115], [3.49, 0.318, 20.925], [5.251, 1.533, 19.088], [8.738, 6.682, 21.215], [10.494, 8.096, 20.728], [1.696, 9.363, 18.705], [5.455, 9.39, 18.299], [10.491, 9.343, 22.316], [10.096, 0.705, 17.157], [3.492, 5.568, 20.928], [8.579, 9.21, 18.447], [5.572, 3.897, 17.984], [1.74, 6.682, 21.212], [1.664, 3.913, 13.725], [2.996, 4.387, 17.47], [0.305, 4.622, 18.199], [8.741, 8.051, 22.686], [8.74, 10.492, 22.744], [7.044, 2.629, 18.577], [7.34, 6.97, 17.032], [6.962, 3.279, 14.504], [10.491, 2.843, 20.735], [2.546, 8.967, 15.261], [10.459, 9.232, 17.82], [3.613, 2.835, 18.49], [8.781, 1.651, 19.166], [5.242, 1.432, 21.214], [3.492, 8.095, 20.73], [1.74, 5.241, 22.74], [5.24, 5.242, 22.741], [5.487, 3.459, 15.953], [1.74, 1.432, 21.216], [8.742, 2.801, 22.689], [7.134, 7.493, 14.503], [0.78, 2.598, 16.17], [8.737, 5.242, 22.743], [6.989, 5.568, 20.927], [2.931, 7.458, 16.755], [6.994, 8.096, 20.729], [1.74, 8.05, 22.683], [6.993, 0.32, 20.926], [1.741, 10.491, 22.742], [3.456, 8.352, 18.543], [10.489, 4.096, 22.318], [3.5, 9.89, 16.701], [5.16, 7.042, 19.134], [8.494, 6.542, 19.171], [8.742, 1.433, 21.218], [10.488, 5.568, 20.929], [0.863, 4.742, 10.603], [4.663, 2.13, 9.923], [0.004, 2.072, 12.173], [5.97, 9.834, 15.245], [0.144, 6.422, 13.813], [7.05, 6.049, 12.11], [6.712, 1.779, 16.761], [4.035, 3.406, 14.642]]}, "structure_after_r2SCAN": {"cell_angstrom": [10.5, 10.5, 28.0], "elements": "O O O O O O Si O O O O O Si Si O O Si O O Si O O Si Si O O O Si O Si Si O O O O O Si O O O Si O O Si Si Si O Si Si Si Si Si O O Si Si O O O O O Si O O Si O O O O O O O Hf O Hf Hf O Hf Hf Hf O Hf O O O O O O O Hf Hf O Hf Hf O O O O Hf O O O Hf O O O O Hf O O O O O Hf O O O Hf Hf Hf O Hf O O O Hf Hf O O O O O O O O O O Hf Hf O O O Hf O Hg O Hg O Hg Hg O O", "tags": "11011101000011110100001111110101011001101010001011111001111110011000000121112121222212212121211121221121211211122111211112222122112212222121112211111111", "positions_angstrom": [[9.322, 3.367, 11.046], [10.832, 7.398, 16.985], [5.738, 10.232, 6.369], [5.443, 7.21, 11.294], [5.968, 5.682, 15.567], [3.954, 3.147, 12.174], [6.43, 6.566, 7.597], [4.909, 8.03, 13.825], [1.25, 0.537, 7.482], [0.655, 1.933, 5.362], [3.642, 8.702, 6.807], [6.142, 5.999, 9.119], [4.902, 3.452, 10.919], [2.813, 9.578, 11.942], [10.056, 1.327, 9.165], [8.622, 5.616, 15.36], [0.728, 7.141, 7.998], [2.189, 1.859, 9.574], [9.621, 7.134, 5.451], [8.644, 1.46, 8.336], [10.139, 5.967, 7.756], [3.02, 0.403, 5.689], [4.876, 6.391, 10.036], [8.439, 10.22, 12.384], [8.383, 5.198, 12.9], [8.084, 1.139, 11.56], [2.507, 7.381, 14.24], [8.459, 4.34, 14.316], [0.461, 9.756, 5.256], [7.255, 6.573, 15.6], [0.999, 1.764, 8.519], [3.178, 7.987, 11.78], [2.16, 6.698, 7.346], [0.612, 7.579, 9.625], [6.522, 3.431, 11.285], [4.944, 6.432, 6.883], [1.363, 0.512, 5.866], [7.725, 2.429, 9.242], [9.248, 9.183, 11.329], [7.773, 0.113, 8.11], [3.648, 1.065, 9.648], [8.379, 9.39, 5.94], [0.86, 5.324, 15.635], [7.14, 9.61, 6.997], [4.124, 10.233, 6.746], [3.674, 7.267, 7.518], [3.925, 5.636, 12.903], [10.28, 2.947, 6.346], [6.286, 8.918, 14.076], [3.651, 7.204, 13.126], [10.691, 8.378, 11.069], [7.855, 2.583, 10.846], [9.902, 3.6, 14.206], [0.056, 8.493, 7.403], [9.87, 8.713, 5.95], [3.509, 4.128, 13.413], [9.278, 0.068, 13.719], [1.147, 9.559, 15.556], [4.343, 4.874, 10.319], [10.681, 7.071, 12.088], [3.151, 9.992, 13.441], [9.252, 5.818, 6.399], [8.962, 2.128, 6.884], [1.24, 9.553, 11.435], [0.887, 3.902, 14.92], [9.746, 4.379, 5.755], [3.961, 7.389, 9.113], [6.796, 8.162, 7.66], [7.65, 5.815, 6.805], [4.055, 0.388, 8.24], [0.745, 3.134, 7.662], [3.59, 10.502, 10.838], [5.621, 6.745, 21.174], [2.136, 2.114, 18.884], [5.559, 0.512, 17.032], [9.531, 5.76, 17.529], [5.62, 2.861, 22.648], [7.322, 8.173, 18.684], [3.87, 4.157, 22.278], [10.691, 0.788, 15.116], [2.121, 2.862, 22.65], [7.372, 9.408, 22.275], [10.871, 0.379, 20.889], [7.37, 2.908, 20.693], [1.289, 1.345, 13.566], [5.623, 8.114, 22.646], [5.62, 10.554, 22.7], [8.833, 3.888, 17.599], [3.868, 2.907, 20.693], [2.18, 6.002, 17.331], [3.871, 9.408, 22.275], [6.983, 9.573, 12.749], [7.368, 4.158, 22.278], [10.799, 2.669, 18.285], [4.4, 2.164, 16.748], [2.464, 6.82, 19.04], [3.871, 0.38, 20.886], [5.601, 1.62, 19.006], [9.118, 6.744, 21.176], [10.874, 8.158, 20.689], [2.067, 9.43, 18.765], [5.815, 9.482, 18.274], [10.871, 9.405, 22.277], [10.55, 0.745, 17.151], [3.872, 5.63, 20.888], [8.954, 9.318, 18.464], [5.935, 4.037, 18.012], [2.12, 6.744, 21.173], [1.895, 4.048, 13.623], [3.425, 4.533, 17.428], [0.676, 4.742, 18.168], [9.121, 8.113, 22.646], [9.12, 10.554, 22.705], [7.421, 2.754, 18.556], [7.752, 7.188, 16.959], [7.219, 3.419, 14.581], [10.871, 2.905, 20.696], [3.151, 9.14, 15.324], [10.839, 9.326, 17.92], [3.955, 3.003, 18.532], [9.16, 1.801, 19.089], [5.622, 1.494, 21.175], [3.872, 8.157, 20.691], [2.12, 5.303, 22.701], [5.62, 5.304, 22.702], [5.74, 3.641, 16.028], [2.12, 1.494, 21.177], [9.122, 2.863, 22.65], [7.364, 7.738, 14.455], [0.951, 2.664, 15.962], [9.117, 5.304, 22.704], [7.369, 5.63, 20.888], [3.371, 7.599, 16.699], [7.374, 8.158, 20.69], [2.12, 8.112, 22.644], [7.373, 0.382, 20.887], [2.121, 10.553, 22.703], [3.838, 8.456, 18.587], [10.87, 4.158, 22.279], [3.727, 10.13, 16.884], [5.543, 7.125, 19.067], [8.892, 6.626, 19.098], [9.122, 1.495, 21.178], [10.868, 5.63, 20.89], [-0.286, 5.224, 11.369], [4.724, 2.245, 9.86], [0.261, 2.18, 12.12], [5.889, 9.94, 15.229], [0.28, 7.334, 14.553], [6.903, 6.24, 12.173], [6.999, 1.912, 16.74], [4.27, 3.707, 14.695]]}, "run_times": ["melt and quench of 2 cells with the learned potential PET-MAD, 64 runs (152 atoms): 1,968 to 5,319 s each on 4 vCPUs (AMD EPYC, Intel Xeon).", "r²SCAN relaxation, 122 runs (152 atoms): 125 to 1,780 s each on 16 vCPUs (AMD EPYC, Intel Xeon).", "HSE06 single point, 4 runs (152 atoms): 335 to 426 s each on 16 vCPUs (AMD EPYC)."]}